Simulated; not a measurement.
{"material": "ZnO with Li on 16.7% of the cation sites and Sc on 16.7% of the cation sites, stress-free", "series": ["ZnO with 8 Li on cation sites and 8 X on cation sites, in a cell of 48 formula units, stress-free: the element X changes", "ZnO with n Li on cation sites and n Sc on cation sites, in a cell of 48 formula units, stress-free: the number n changes"], "method": "Plane-wave PAW DFT in our DFT code, with static nuclei, in a neutral periodic cell of 48 formula units, Zn32Li8Sc8O48. Structures were searched with the learned potential PET-MAD, which also proposed the steps, and relaxed on r²SCAN+rVV10's forces at the k-point (¼, ¼, ¼). Values in r²SCAN, PBEsol and LDA are each relaxed again in that functional, on its own lattice, and HSE06's are single points on the r²SCAN+rVV10 structures. Energies, gaps and charges are taken on four k-points that include Γ, after a search for lower electronic states, which also tries spin in the main method, and in the others if the gap is narrow. A gap is between the last filled and the first empty level there, a defect's included. The smooth cutoff is centred at 570 eV, or 510 eV in HSE06. The cell's size and c/a are free, and it keeps its hexagonal or cubic shape. The cations are in one fixed quasi-random arrangement. Coordinations are Hoppe's effective ones, with their weighted bond lengths. The layered structure is the wurtzite's own cell, relaxed with each column's mean buckling held at zero, so it needn't be a minimum. Rock salt and zinc blende have a quasi-random arrangement of their own. Two cells' levels are lined up by the mean electrostatic potential at their O atoms. There is no vibrational, surface or interface energy.", "known_errors": ["The checks against measurements give mean differences, for r²SCAN+rVV10 unless another method is named. Our marks were set beforehand. A value's is in brackets, and changes between compositions or stresses have to be within 50% of their size, with 80% going the right way.", "The lattice constant a, against AlScN and GaScN films: 0.8% off on 13 values (mark 1%); the changes are 31% off; 9 of 9 go the right way. This met our marks.", "The ratio c/a, against AlScN, AlBN, GaScN and ZnMgO films: 0.9% off on 20 values (mark 1.5%); the changes are 33% off; 12 of 12 go the right way. This met our marks.", "The HSE06 gap, against AlScN, AlBN, AlYN and ZnMgO films: 12% off on 13 values (mark 10%); the changes are 39% off; 7 of 8 go the right way. This missed our marks.", "The dopant's share past which rock salt is lower than wurtzite, against where it first appears in films: 33% off on 4 values (mark 25%). This missed our marks. It's 49% against 35 to 40% in AlScN, 37% against 58% in ZnMgO, and 19% against 30% in AlCrN.", "Other dopants weren't checked, nor the effects of vacancies or strain.", "VASP's r²SCAN+rVV10 differs by 1% on 7 energies (of 339 meV per formula unit on average).", "In undoped crystals, on 33 energies (of 350 meV per formula unit on average), the differences from the RPA are 3% for r²SCAN+rVV10, 5% for r²SCAN, 9% for PBEsol, 6% for LDA and 4% for HSE06.", "A doped cell's stress-free phases are searched twice, the second time harder. So a lower form may remain.", "Another quasi-random arrangement of the dopants changed 36 energies between phases by 5% on average, and 27 meV per formula unit at most."], "energy_over_the_wurtzite_phase_meV_per_formula_unit": {"layered hexagonal (held flat)": {"r²SCAN+rVV10": 20.2, "r²SCAN": 27.0, "PBEsol": 29.2, "LDA": 26.6, "HSE06": 32.6, "methods_agree_on_the_sign": "yes"}, "rock salt": {"r²SCAN+rVV10": -56.3, "r²SCAN": -10.8, "PBEsol": 3.8, "LDA": -20.0, "HSE06": 31.8, "methods_agree_on_the_sign": "no"}, "zinc blende": {"r²SCAN+rVV10": 24.2, "r²SCAN": 21.4, "PBEsol": 15.3, "LDA": 18.3, "HSE06": 22.6, "methods_agree_on_the_sign": "yes"}}, "lowest_of_these": {"r²SCAN+rVV10": "rock salt", "r²SCAN": "rock salt", "PBEsol": "wurtzite", "LDA": "rock salt", "HSE06": "wurtzite"}, "changes": {"from": "ZnO, stress-free", "the layered hexagonal (held flat) phase's energy over the wurtzite phase's, in meV per formula unit": {"r²SCAN+rVV10": -87.4, "r²SCAN": -91.8, "PBEsol": -92.5, "LDA": -97.8, "HSE06": -98.6, "methods_agree_on_the_sign": "yes"}, "the rock salt phase's energy over the wurtzite phase's, in meV per formula unit": {"r²SCAN+rVV10": -208.0, "r²SCAN": -216.7, "PBEsol": -220.4, "LDA": -236.7, "HSE06": -231.6, "methods_agree_on_the_sign": "yes"}, "the zinc blende phase's energy over the wurtzite phase's, in meV per formula unit": {"r²SCAN+rVV10": 6.8, "r²SCAN": 3.4, "PBEsol": 1.3, "LDA": 5.1, "HSE06": -0.3, "methods_agree_on_the_sign": "too close to tell"}, "the wurtzite phase's gap, in eV": {"r²SCAN+rVV10": 0.6, "r²SCAN": 0.58, "PBEsol": 0.64, "LDA": 0.64, "HSE06": 0.45, "methods_agree_on_the_sign": "yes"}, "the wurtzite phase's last filled and first empty levels, in eV": {"HSE06": [0.07, 0.52]}}, "phases": {"wurtzite": {"search": "PET-MAD relaxed 51 starts, of which 51 kept this phase, and r²SCAN+rVV10 refined 2.", "r²SCAN+rVV10": {"a_A": 3.301, "c_A": 4.946, "c_over_a": 1.499, "mean_u": 0.4047, "least_and_most_buckling_of_a_column_A": [0.29, 0.58], "volume_per_cation_site_A3": 23.33, "by_element": {"Zn": {"coordination": 3.9, "bond_A": 1.965, "bader_charge_e": 1.28}, "Li": {"coordination": 3.8, "bond_A": 1.958, "bader_charge_e": 0.89}, "Sc": {"coordination": 4.2, "bond_A": 2.012, "bader_charge_e": 2.03}, "O": {"coordination": 4.0, "bond_A": 1.979, "bader_charge_e": -1.34}}}, "r²SCAN": {"a_A": 3.307, "c_A": 4.983}, "PBEsol": {"a_A": 3.297, "c_A": 4.985}, "LDA": {"a_A": 3.258, "c_A": 4.909}, "gap_eV": {"r²SCAN+rVV10": 1.81, "r²SCAN": 1.84, "PBEsol": 1.36, "LDA": 1.45, "HSE06": 3.02}}, "layered hexagonal (held flat)": {"r²SCAN+rVV10": {"a_A": 3.453, "c_A": 4.391, "c_over_a": 1.272, "mean_u": 0.5, "least_and_most_buckling_of_a_column_A": [0.0, 0.0], "volume_per_cation_site_A3": 22.67, "by_element": {"Zn": {"coordination": 4.4, "bond_A": 2.023, "bader_charge_e": 1.3}, "Li": {"coordination": 4.3, "bond_A": 2.051, "bader_charge_e": 0.9}, "Sc": {"coordination": 4.7, "bond_A": 2.034, "bader_charge_e": 2.04}, "O": {"coordination": 4.5, "bond_A": 2.034, "bader_charge_e": -1.36}}}, "r²SCAN": {"a_A": 3.463, "c_A": 4.408}, "PBEsol": {"a_A": 3.454, "c_A": 4.408}, "LDA": {"a_A": 3.413, "c_A": 4.349}, "gap_eV": {"r²SCAN+rVV10": 1.55, "r²SCAN": 1.61, "PBEsol": 1.14, "LDA": 1.19, "HSE06": 2.74}, "last_filled_and_first_empty_levels'_shifts_from_the_wurtzite_phase_eV": {"HSE06": [0.37, 0.09]}}, "rock salt": {"search": "PET-MAD relaxed 51 starts, of which 51 kept this phase, and r²SCAN+rVV10 refined 2.", "r²SCAN+rVV10": {"a_A": 4.267, "volume_per_cation_site_A3": 19.42, "by_element": {"Zn": {"coordination": 5.9, "bond_A": 2.125, "bader_charge_e": 1.32}, "Sc": {"coordination": 5.9, "bond_A": 2.102, "bader_charge_e": 2.06}, "Li": {"coordination": 5.8, "bond_A": 2.161, "bader_charge_e": 0.9}, "O": {"coordination": 5.9, "bond_A": 2.129, "bader_charge_e": -1.38}}}, "r²SCAN": {"a_A": 4.28}, "PBEsol": {"a_A": 4.273}, "LDA": {"a_A": 4.221}, "gap_eV": {"r²SCAN+rVV10": 2.55, "r²SCAN": 2.55, "PBEsol": 1.89, "LDA": 2.11, "HSE06": 3.72}, "last_filled_and_first_empty_levels'_shifts_from_the_wurtzite_phase_eV": {"HSE06": [-0.13, 0.57]}}, "zinc blende": {"search": "PET-MAD relaxed 51 starts, of which 51 kept this phase, and r²SCAN+rVV10 refined 2.", "r²SCAN+rVV10": {"a_A": 4.556, "volume_per_cation_site_A3": 23.65, "by_element": {"Zn": {"coordination": 3.9, "bond_A": 1.964, "bader_charge_e": 1.27}, "Sc": {"coordination": 4.0, "bond_A": 1.981, "bader_charge_e": 2.01}, "Li": {"coordination": 3.8, "bond_A": 1.961, "bader_charge_e": 0.89}, "O": {"coordination": 4.0, "bond_A": 1.972, "bader_charge_e": -1.33}}}, "r²SCAN": {"a_A": 4.572}, "PBEsol": {"a_A": 4.564}, "LDA": {"a_A": 4.504}, "gap_eV": {"r²SCAN+rVV10": 1.99, "r²SCAN": 2.03, "PBEsol": 1.53, "LDA": 1.63, "HSE06": 3.21}, "last_filled_and_first_empty_levels'_shifts_from_the_wurtzite_phase_eV": {"HSE06": [-0.26, -0.06]}}}, "r²SCAN+rVV10_structure_of_the_wurtzite_phase": {"cell_A": [[9.902, 0.0, 0.0], [0.0, 11.434, 0.0], [0.0, 0.0, 9.893]], "fractional_positions": {"Zn": "0.9890 0.0020 0.9992; 0.1712 0.2394 0.0040; 0.0086 0.1654 0.2517; 0.9929 0.0005 0.5009; 0.1708 0.2447 0.4999; 0.0035 0.1678 0.7488; 0.1854 0.4082 0.7478; 0.0041 0.6682 0.2576; 0.1665 0.9278 0.2498; 0.0021 0.4956 0.5233; 0.9871 0.6693 0.7510; 0.1734 0.9493 0.7554; 0.3329 0.1688 0.2479; 0.5028 0.3992 0.2545; 0.4980 0.2420 0.5311; 0.3368 0.4922 0.0151; 0.5069 0.7645 0.9870; 0.4947 0.9311 0.2468; 0.5094 0.7588 0.5128; 0.4899 0.9234 0.7542; 0.8293 0.2327 0.0021; 0.6561 0.1601 0.2474; 0.6609 0.9971 0.4935; 0.8301 0.2431 0.5021; 0.6699 0.1541 0.7482; 0.8221 0.4078 0.7546; 0.6585 0.4968 0.9891; 0.8307 0.9215 0.2403; 0.6682 0.5033 0.5162; 0.8274 0.7537 0.4988; 0.6653 0.6714 0.7691; 0.8268 0.9176 0.7652", "Li": "0.1661 0.4105 0.2546; 0.3353 0.0054 0.0030; 0.3397 0.0082 0.4953; 0.3273 0.1586 0.7446; 0.4985 0.4236 0.7482; 0.3495 0.6556 0.7630; 0.6641 0.9915 0.0024; 0.8367 0.7582 0.0063", "Sc": "0.0023 0.4965 0.9806; 0.1648 0.7622 0.9656; 0.1730 0.7595 0.5295; 0.4958 0.2433 0.9550; 0.3297 0.6730 0.2239; 0.3343 0.4961 0.4874; 0.8402 0.4109 0.2493; 0.6713 0.6694 0.2259", "O": "0.9984 0.0026 0.2006; 0.1652 0.2537 0.2006; 0.9984 0.1672 0.4509; 0.1593 0.4181 0.4515; 0.9938 0.0000 0.7001; 0.1645 0.2497 0.6968; 0.9998 0.1697 0.9492; 0.1754 0.4146 0.9516; 0.0002 0.5041 0.1880; 0.1575 0.7566 0.1844; 0.0084 0.6657 0.4635; 0.1563 0.9115 0.4493; 0.9981 0.4959 0.7285; 0.1667 0.7501 0.7346; 0.9957 0.6668 0.9526; 0.1628 0.9297 0.9516; 0.3284 0.0041 0.1986; 0.5010 0.2479 0.1746; 0.3404 0.1781 0.4452; 0.5107 0.4118 0.4547; 0.3343 0.9994 0.6823; 0.5057 0.2513 0.7287; 0.3268 0.1628 0.9413; 0.4947 0.4208 0.9470; 0.3401 0.4990 0.2244; 0.5011 0.7570 0.2008; 0.3286 0.6729 0.4379; 0.4986 0.9130 0.4439; 0.3307 0.5048 0.6838; 0.5009 0.7462 0.7078; 0.3344 0.6645 0.9908; 0.4935 0.9214 0.9496; 0.6653 0.9992 0.1990; 0.8319 0.2443 0.2050; 0.6619 0.1690 0.4493; 0.8368 0.4192 0.4519; 0.6661 0.9933 0.6918; 0.8324 0.2478 0.7002; 0.6703 0.1567 0.9484; 0.8284 0.4086 0.9661; 0.6679 0.4924 0.2020; 0.8423 0.7498 0.2075; 0.6660 0.6628 0.4354; 0.8314 0.9153 0.4436; 0.6716 0.5063 0.7123; 0.8276 0.7498 0.6972; 0.6692 0.6655 0.9810; 0.8328 0.9132 0.9577"}}, "run_times": ["one phase's search with PET-MAD, and its r²SCAN+rVV10 relaxations in our DFT code, 6 runs (96 atoms): 95 to 486 s each on 8 vCPUs (AMD EPYC 9755, Intel Xeon).", "one route's r²SCAN+rVV10 relaxations and elastic bands in our DFT code, with starts and steps from PET-MAD (96 atoms): 681 s on 8 vCPUs (AMD EPYC 9755).", "r²SCAN+rVV10 single points in our DFT code, with a search for lower electronic states and Bader charges (96 atoms): 1,380 s on 8 vCPUs (AMD EPYC 9755).", "the phases, bands and saddle relaxed again in r²SCAN, in our DFT code, with steps from PET-MAD (96 atoms): 616 s on 8 vCPUs (AMD EPYC 9755).", "r²SCAN single points in our DFT code, with a search for lower electronic states (96 atoms): 362 s on 8 vCPUs (AMD EPYC 9755).", "the phases, bands and saddle relaxed again in PBEsol, in our DFT code, with steps from PET-MAD (96 atoms): 530 s on 8 vCPUs (AMD EPYC 9755).", "PBEsol single points in our DFT code, with a search for lower electronic states (96 atoms): 131 s on 8 vCPUs (AMD EPYC 9755).", "the phases, bands and saddle relaxed again in LDA, in our DFT code, with steps from PET-MAD (96 atoms): 458 s on 8 vCPUs (AMD EPYC 9755).", "LDA single points in our DFT code, with a search for lower electronic states (96 atoms): 124 s on 8 vCPUs (AMD EPYC 9755).", "HSE06 single points in our DFT code, with a search for lower electronic states (96 atoms): 42 s on one H100."]}